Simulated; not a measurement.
{"material": "Ir on F-terminated diamond(110)", "family": "contacts to diamond", "design": {"semiconductor": "diamond", "face": "(110)", "contact": "Ir", "termination": "F"}, "name": "Ir on F-terminated diamond(110)", "semiconductor": "diamond", "semiconductor_face": "(110)", "contact": "Ir", "contact_structure": "fcc", "contact_space_group": "Fm-3m", "spin": "none, so any magnetic order is left out", "terminating_element": "F", "segregated_element": null, "method": "Periodic cells of alternating semiconductor and contact, each with two interfaces and its own orientation of the contact, which takes the strain. The learned potential PET-MAD chose each cell's endings and arrangement. Our DFT code then relaxed all but the semiconductor's middle in r²SCAN (PAW, 480 eV). A barrier joins r²SCAN's Fermi level to the bulk's HSE06 band edges through the electrostatic potential in that middle, with spin–orbit coupling in the valence edge. It and the interface energy are means of the cell's two interfaces. The interface energy is against the bulk semiconductor and the strained contact, whose strain energy is the learned potential's, at the chemical potentials given, which are in the middle of any range that is left free, and against the pure element for any added atoms. That with no reservoir has each cell at the potentials that favour it least, of those that the two crystals allow. A relaxation has settled once its forces are under 0.12 eV/Å and the next step promises under 0.03 eV, or once they are under 0.35 eV/Å and two steps have gained under 0.03 eV.", "check_against_measurements": {"summary": "This method failed its comparison with measurements on such contacts. Against published hole barriers of 38 contacts on bare or terminated diamond, it was 0.62 eV off (root mean square), and 0.31 eV too high on average. The difference between two contacts or terminations was 0.66 eV off, which ties with the 0.67 eV of predicting none. Compounds and interface energies are unchecked. That comparison came before terminated faces were made to keep their order, and a rerun of most of those cases was no better. The calculated gap is 5.30 eV, against a measured 5.47 (as quoted by Baumann and Nemanich, Journal of Applied Physics 83, 2072, 1998). So these values are this method's, and aren't known to be a real contact's.", "properties": {}}, "notes": ["the interface energy includes the added atoms' binding, against their own gas or crystal, so it can be negative", "every interface is clean and at 0 K; the search lets the outer 3 to 4 Å of each crystal mix, which for a reactive metal can take up most or all of the contact, as that may be only 11 Å thick", "the search is short and can miss the lowest arrangement, and the barriers have no image lowering or band bending", "the k-mesh is shifted to leave out the zone's centre, so states at a band's very edge aren't sampled; a negative barrier means that the Fermi level lies in the band, and its size is rough", "VASP supplied the band edges' small steps from the k-mesh to the true extrema, and the spin–orbit shift", "each face has one terminating atom for each of its outer atoms, and the search favoured arrangements that keep that layer on it under the contact"], "caution": "Some of these results are doubtful; see the notes after them.", "electron_barrier_eV": 1.96, "hole_barrier_eV": 3.33, "hse06_band_gap_eV": 5.3, "interface_energy_J_per_m2": -1.8, "interface_energy_with_no_reservoir_J_per_m2": -1.8, "values_are": "means over the cells", "cells_without_a_result": 0, "barrier_standard_error_eV": 0.16, "barrier_standard_error_is": "from the 0.23 eV by which such a contact's cells usually scatter", "chemical_potentials_against_the_elements_eV": {"C": 0.0, "Ir": 0.0}, "cells": [{"contact_face": "(111)", "contact_strains_percent": [7.0, -1.8], "area_angstrom2": 53.8, "formula": "C180F24Ir48", "electron_barrier_eV": 1.92, "hole_barrier_eV": 3.38, "interface_energy_J_per_m2": -2.02, "k_mesh": [6, 4, 1], "largest_force_eV_per_angstrom": 0.161, "relaxation_settled": false, "thickest_mixed_layer_angstrom": 0.0, "contact_atoms": 48, "contact_atoms_over_3.6_angstrom_from_the_semiconductors": 48, "structure_from_the_learned_potential": {"lattice_angstrom": [[5.035, 0.0, 0.0], [0.0, 10.682, 0.0], [0.558, -3.934, 37.076]], "species": ["Ir", "Ir", "Ir", "Ir", "Ir", "Ir", "Ir", "Ir", "Ir", "Ir", "Ir", "Ir", "Ir", "Ir", "Ir", "Ir", "F", "F", "F", "F", "F", "F", "F", "F", "F", "F", "F", "F", "C", "C", "C", "C", "C", "C", "C", "C", "C", "C", "C", "C", "C", "C", "C", "C", "C", "C", "C", "C", "C", "C", "C", "C", "C", "C", "C", "C", "C", "C", "C", "C", "C", "C", "C", "C", "C", "C", "C", "C", "C", "C", "C", "C", "C", "C", "C", "C", "C", "C", "C", "C", "C", "C", "C", "C", "C", "C", "C", "C", "C", "C", "C", "C", "C", "C", "C", "C", "C", "C", "C", "C", "C", "C", "C", "C", "C", "C", "C", "C", "C", "C", "C", "C", "C", "C", "C", "C", "C", "C", "C", "C", "C", "C", "C", "C", "C", "C", "C", "C", "C", "C", "C", "C", "C", "C", "C", "C", "C", "C", "C", "C", "C", "C", "C", "C", "C", "C", "C", "C", "C", "C", "C", "C", "C", "C", "C", "C", "C", "C", "C", "C", "C", "C", "C", "C", "C", "C", "C", "C", "C", "C", "C", "C", "C", "C", "C", "C", "C", "C", "C", "C", "C", "C", "C", "C", "C", "C", "C", "C", "C", "C", "C", "C", "C", "C", "C", "C", "C", "C", "C", "C", "C", "C", "C", "C", "C", "C", "C", "C", "F", "F", "F", "F", "F", "F", "F", "F", "F", "F", "F", "F", "Ir", "Ir", "Ir", "Ir", "Ir", "Ir", "Ir", "Ir", "Ir", "Ir", "Ir", "Ir", "Ir", "Ir", "Ir", "Ir", "Ir", "Ir", "Ir", "Ir", "Ir", "Ir", "Ir", "Ir", "Ir", "Ir", "Ir", "Ir", "Ir", "Ir", "Ir", "Ir"], "cartesian_positions_angstrom": [[0.92, 7.244, -15.89], [0.924, 1.903, -15.891], [3.437, 0.568, -15.89], [3.442, 3.238, -15.888], [0.932, 9.914, -15.888], [3.45, 5.908, -15.888], [3.435, 8.579, -15.891], [0.917, 4.574, -15.889], [0.048, 0.57, -13.783], [2.56, 4.574, -13.78], [0.044, 8.583, -13.78], [2.573, 7.242, -13.779], [2.569, 1.905, -13.775], [0.065, 3.238, -13.773], [2.588, 9.913, -13.769], [0.065, 5.911, -13.768], [2.52, 10.258, -10.638], [5.042, 3.125, -10.648], [5.038, 6.701, -10.63], [2.511, 6.7, -10.644], [2.515, 3.139, -10.632], [5.033, 10.265, -10.63], [3.775, 1.279, -10.617], [3.78, 4.848, -10.619], [1.264, 4.843, -10.619], [1.26, 8.399, -10.612], [1.26, 1.28, -10.615], [3.781, 8.409, -10.623], [5.036, 2.64, -9.381], [2.521, 9.754, -9.382], [2.519, 2.634, -9.379], [2.52, 6.2, -9.387], [3.775, 5.366, -9.372], [-0.001, 6.194, -9.376], [3.78, 1.807, -9.376], [-0.0, 9.759, -9.373], [1.262, 5.37, -9.374], [1.26, 8.934, -9.372], [3.779, 8.928, -9.377], [1.258, 1.809, -9.372], [5.038, 3.578, -8.182], [2.519, 0.012, -8.191], [2.516, 7.136, -8.187], [2.519, 3.573, -8.183], [5.038, 0.018, -8.177], [3.777, 4.433, -8.179], [0.004, 7.133, -8.183], [3.777, 0.874, -8.179], [3.778, 7.996, -8.183], [1.261, 8.002, -8.178], [1.261, 4.44, -8.175], [1.264, 0.878, -8.176], [5.035, 2.666, -6.924], [2.522, 9.79, -6.927], [5.032, 6.227, -6.92], [3.774, 5.337, -6.922], [2.518, 6.229, -6.924], [3.777, 8.898, -6.922], [3.776, 1.778, -6.921], [2.521, 2.67, -6.923], [-0.001, 9.788, -6.918], [1.259, 5.344, -6.915], [1.262, 8.904, -6.918], [1.263, 1.782, -6.917], [5.036, 3.56, -5.661], [5.035, 7.119, -5.657], [2.519, 0.002, -5.663], [3.775, 8.01, -5.658], [2.52, 3.56, -5.659], [3.777, 0.889, -5.658], [3.779, 4.451, -5.658], [1.26, 0.888, -5.658], [2.52, 7.114, -5.656], [5.036, 0.003, -5.658], [1.26, 4.45, -5.656], [1.261, 8.007, -5.659], [5.037, 2.668, -4.398], [2.52, 2.671, -4.395], [2.516, 9.79, -4.402], [2.515, 6.229, -4.392], [3.776, 1.777, -4.399], [3.779, 8.906, -4.397], [5.038, 9.791, -4.398], [1.262, 1.777, -4.399], [3.775, 5.342, -4.399], [1.256, 5.342, -4.395], [-0.003, 6.231, -4.397], [1.258, 8.902, -4.4], [0.0, 7.121, -3.147], [3.777, 4.451, -3.147], [0.0, 0.0, -3.147], [3.777, 8.011, -3.147], [0.0, 3.561, -3.147], [3.777, 0.89, -3.147], [2.518, 7.121, -3.147], [1.259, 4.451, -3.147], [2.518, 0.0, -3.147], [1.259, 8.011, -3.147], [2.518, 3.561, -3.147], [1.259, 0.89, -3.147], [1.259, 8.902, -1.888], [0.0, 6.231, -1.888], [1.259, 1.78, -1.888], [0.0, 9.792, -1.888], [1.259, 5.341, -1.888], [0.0, 2.67, -1.888], [3.777, 8.902, -1.888], [2.518, 6.231, -1.888], [3.777, 1.78, -1.888], [2.518, 9.792, -1.888], [3.777, 5.341, -1.888], [2.518, 2.67, -1.888], [2.518, 0.0, -0.629], [1.259, 8.011, -0.629], [2.518, 3.561, -0.629], [1.259, 0.89, -0.629], [2.518, 7.121, -0.629], [1.259, 4.451, -0.629], [0.0, 0.0, -0.629], [3.777, 8.011, -0.629], [0.0, 3.561, -0.629], [3.777, 0.89, -0.629], [0.0, 7.121, -0.629], [3.777, 4.451, -0.629], [3.777, 1.78, 0.629], [2.518, 9.792, 0.629], [3.777, 5.341, 0.629], [2.518, 2.67, 0.629], [3.777, 8.902, 0.629], [2.518, 6.231, 0.629], [1.259, 1.78, 0.629], [0.0, 9.792, 0.629], [1.259, 5.341, 0.629], [0.0, 2.67, 0.629], [1.259, 8.902, 0.629], [0.0, 6.231, 0.629], [0.0, 3.561, 1.888], [3.777, 0.89, 1.888], [0.0, 7.121, 1.888], [3.777, 4.451, 1.888], [0.0, 0.0, 1.888], [3.777, 8.011, 1.888], [2.518, 3.561, 1.888], [1.259, 0.89, 1.888], [2.518, 7.121, 1.888], [1.259, 4.451, 1.888], [2.518, 0.0, 1.888], [1.259, 8.011, 1.888], [1.259, 5.341, 3.147], [0.0, 2.67, 3.147], [1.259, 8.902, 3.147], [0.0, 6.231, 3.147], [1.259, 1.78, 3.147], [0.0, 9.792, 3.147], [3.777, 5.341, 3.147], [2.518, 2.67, 3.147], [3.777, 8.902, 3.147], [2.518, 6.231, 3.147], [3.777, 1.78, 3.147], [2.518, 9.792, 3.147], [1.258, 8.01, 4.396], [1.261, 0.893, 4.41], [3.775, 4.453, 4.4], [1.254, 4.455, 4.393], [2.52, 7.122, 4.403], [3.776, 0.895, 4.402], [-0.0, 0.002, 4.403], [3.778, 8.014, 4.399], [2.512, 3.569, 4.397], [-0.0, 7.118, 4.399], [2.519, 0.001, 4.404], [5.035, 3.565, 4.396], [3.775, 5.341, 5.659], [1.257, 5.341, 5.654], [1.261, 1.79, 5.66], [1.261, 8.902, 5.653], [3.777, 8.897, 5.659], [-0.001, 9.787, 5.663], [3.778, 1.787, 5.663], [2.518, 6.228, 5.66], [0.004, 2.679, 5.66], [-0.004, 6.228, 5.66], [2.517, 2.678, 5.656], [2.521, 9.789, 5.662], [1.258, 4.436, 6.917], [3.78, 4.435, 6.917], [3.779, 7.99, 6.919], [1.255, 7.99, 6.91], [1.257, 0.881, 6.915], [2.519, 3.579, 6.926], [2.518, 7.132, 6.926], [3.779, 0.878, 6.923], [0.001, 0.014, 6.923], [5.038, 3.578, 6.928], [-0.002, 7.131, 6.924], [2.518, 0.019, 6.925], [1.258, 8.925, 8.107], [3.776, 5.363, 8.113], [3.78, 8.932, 8.107], [1.252, 5.367, 8.115], [1.259, 1.812, 8.114], [3.782, 1.816, 8.114], [2.517, 6.192, 8.124], [2.52, 2.64, 8.123], [0.003, 9.76, 8.118], [5.029, 6.198, 8.12], [0.004, 2.65, 8.13], [2.518, 9.754, 8.119], [1.256, 8.397, 9.354], [3.776, 8.399, 9.347], [1.259, 1.266, 9.356], [1.253, 4.834, 9.36], [3.777, 4.84, 9.362], [3.778, 1.28, 9.358], [2.517, 6.693, 9.386], [2.513, 3.13, 9.384], [0.004, 10.252, 9.371], [5.023, 6.705, 9.377], [2.521, 10.248, 9.385], [0.006, 3.125, 9.402], [2.414, 9.979, 12.497], [4.944, 5.976, 12.5], [4.933, 3.303, 12.501], [2.434, 1.971, 12.506], [4.947, 8.649, 12.507], [2.428, 7.309, 12.509], [2.431, 4.64, 12.509], [4.951, 0.635, 12.514], [4.077, 4.642, 14.618], [1.566, 0.636, 14.619], [1.557, 8.648, 14.619], [4.081, 7.312, 14.62], [1.551, 3.307, 14.619], [4.064, 9.983, 14.619], [1.556, 5.977, 14.62], [4.08, 1.972, 14.622], [3.205, 8.648, 16.788], [0.69, 7.314, 16.788], [3.208, 0.638, 16.789], [0.685, 9.984, 16.787], [3.204, 3.309, 16.787], [0.692, 1.972, 16.788], [3.208, 5.978, 16.788], [0.687, 4.643, 16.788], [2.348, 9.986, 19.015], [4.868, 8.65, 19.016], [2.354, 1.974, 19.018], [4.867, 0.639, 19.015], [2.347, 4.644, 19.015], [4.866, 3.31, 19.015], [2.35, 7.316, 19.015], [4.87, 5.98, 19.017]]}, "structure_relaxed_in_r2scan": {"lattice_angstrom": [[5.035, 0.0, 0.0], [0.0, 10.682, 0.0], [0.535, -3.936, 37.771]], "species": ["Ir", "Ir", "Ir", "Ir", "Ir", "Ir", "Ir", "Ir", "Ir", "Ir", "Ir", "Ir", "Ir", "Ir", "Ir", "Ir", "F", "F", "F", "F", "F", "F", "F", "F", "F", "F", "F", "F", "C", "C", "C", "C", "C", "C", "C", "C", "C", "C", "C", "C", "C", "C", "C", "C", "C", "C", "C", "C", "C", "C", "C", "C", "C", "C", "C", "C", "C", "C", "C", "C", "C", "C", "C", "C", "C", "C", "C", "C", "C", "C", "C", "C", "C", "C", "C", "C", "C", "C", "C", "C", "C", "C", "C", "C", "C", "C", "C", "C", "C", "C", "C", "C", "C", "C", "C", "C", "C", "C", "C", "C", "C", "C", "C", "C", "C", "C", "C", "C", "C", "C", "C", "C", "C", "C", "C", "C", "C", "C", "C", "C", "C", "C", "C", "C", "C", "C", "C", "C", "C", "C", "C", "C", "C", "C", "C", "C", "C", "C", "C", "C", "C", "C", "C", "C", "C", "C", "C", "C", "C", "C", "C", "C", "C", "C", "C", "C", "C", "C", "C", "C", "C", "C", "C", "C", "C", "C", "C", "C", "C", "C", "C", "C", "C", "C", "C", "C", "C", "C", "C", "C", "C", "C", "C", "C", "C", "C", "C", "C", "C", "C", "C", "C", "C", "C", "C", "C", "C", "C", "C", "C", "C", "C", "C", "C", "C", "C", "C", "C", "F", "F", "F", "F", "F", "F", "F", "F", "F", "F", "F", "F", "Ir", "Ir", "Ir", "Ir", "Ir", "Ir", "Ir", "Ir", "Ir", "Ir", "Ir", "Ir", "Ir", "Ir", "Ir", "Ir", "Ir", "Ir", "Ir", "Ir", "Ir", "Ir", "Ir", "Ir", "Ir", "Ir", "Ir", "Ir", "Ir", "Ir", "Ir", "Ir"], "cartesian_positions_angstrom": [[0.935, 7.238, -16.255], [0.937, 1.889, -16.255], [3.442, 0.561, -16.26], [3.46, 3.23, -16.249], [0.942, 9.903, -16.247], [3.458, 5.895, -16.25], [3.447, 8.566, -16.26], [0.922, 4.564, -16.262], [-0.014, 0.559, -14.126], [2.486, 4.564, -14.126], [-0.02, 8.568, -14.124], [2.542, 7.234, -14.124], [2.532, 1.892, -14.123], [0.057, 3.227, -14.121], [2.583, 9.903, -14.12], [0.047, 5.898, -14.121], [2.516, 10.264, -10.625], [5.035, 3.148, -10.622], [5.036, 6.714, -10.624], [2.514, 6.714, -10.624], [2.513, 3.15, -10.622], [5.035, 10.265, -10.623], [3.777, 1.299, -10.624], [3.776, 4.863, -10.622], [1.263, 4.863, -10.622], [1.262, 8.422, -10.625], [1.26, 1.301, -10.623], [3.777, 8.424, -10.625], [5.035, 2.642, -9.379], [2.518, 9.762, -9.38], [2.517, 2.643, -9.379], [2.518, 6.206, -9.381], [3.776, 5.37, -9.379], [0.0, 6.205, -9.382], [3.776, 1.807, -9.381], [0.0, 9.762, -9.379], [1.259, 5.37, -9.379], [1.259, 8.928, -9.382], [3.777, 8.927, -9.381], [1.258, 1.808, -9.38], [5.035, 3.574, -8.182], [2.518, 0.012, -8.181], [2.518, 7.135, -8.181], [2.517, 3.574, -8.181], [5.036, 0.013, -8.182], [3.776, 4.439, -8.181], [0.0, 7.134, -8.182], [3.776, 0.877, -8.182], [3.777, 7.999, -8.181], [1.259, 7.999, -8.182], [1.258, 4.438, -8.181], [1.26, 0.877, -8.182], [5.035, 2.671, -6.924], [2.518, 9.791, -6.923], [5.036, 6.232, -6.923], [3.777, 5.342, -6.923], [2.518, 6.231, -6.923], [3.777, 8.902, -6.923], [3.777, 1.78, -6.923], [2.518, 2.669, -6.924], [-0.0, 9.791, -6.924], [1.259, 5.342, -6.924], [1.258, 8.902, -6.924], [1.258, 1.781, -6.924], [5.036, 3.561, -5.665], [5.036, 7.122, -5.664], [2.517, 0.0, -5.665], [3.776, 8.011, -5.665], [2.517, 3.56, -5.666], [3.776, 0.89, -5.665], [3.776, 4.45, -5.665], [1.258, 0.891, -5.665], [2.517, 7.121, -5.664], [5.036, -0.0, -5.666], [1.259, 4.452, -5.665], [1.259, 8.012, -5.665], [5.035, 2.67, -4.406], [2.518, 2.671, -4.406], [2.518, 9.792, -4.406], [2.518, 6.23, -4.406], [3.776, 1.78, -4.406], [3.776, 8.901, -4.406], [5.035, 9.792, -4.406], [1.259, 1.781, -4.406], [3.777, 5.34, -4.406], [1.259, 5.341, -4.406], [-0.0, 6.231, -4.406], [1.259, 8.902, -4.406], [0.0, 7.121, -3.147], [3.777, 4.451, -3.147], [0.0, 0.0, -3.147], [3.777, 8.011, -3.147], [0.0, 3.561, -3.147], [3.777, 0.89, -3.147], [2.518, 7.121, -3.147], [1.259, 4.451, -3.147], [2.518, 0.0, -3.147], [1.259, 8.011, -3.147], [2.518, 3.561, -3.147], [1.259, 0.89, -3.147], [1.259, 8.902, -1.888], [0.0, 6.231, -1.888], [1.259, 1.78, -1.888], [0.0, 9.792, -1.888], [1.259, 5.341, -1.888], [0.0, 2.67, -1.888], [3.777, 8.902, -1.888], [2.518, 6.231, -1.888], [3.777, 1.78, -1.888], [2.518, 9.792, -1.888], [3.777, 5.341, -1.888], [2.518, 2.67, -1.888], [2.518, 0.0, -0.629], [1.259, 8.011, -0.629], [2.518, 3.561, -0.629], [1.259, 0.89, -0.629], [2.518, 7.121, -0.629], [1.259, 4.451, -0.629], [0.0, 0.0, -0.629], [3.777, 8.011, -0.629], [0.0, 3.561, -0.629], [3.777, 0.89, -0.629], [0.0, 7.121, -0.629], [3.777, 4.451, -0.629], [3.777, 1.78, 0.629], [2.518, 9.792, 0.629], [3.777, 5.341, 0.629], [2.518, 2.67, 0.629], [3.777, 8.902, 0.629], [2.518, 6.231, 0.629], [1.259, 1.78, 0.629], [0.0, 9.792, 0.629], [1.259, 5.341, 0.629], [0.0, 2.67, 0.629], [1.259, 8.902, 0.629], [0.0, 6.231, 0.629], [0.0, 3.561, 1.888], [3.777, 0.89, 1.888], [0.0, 7.121, 1.888], [3.777, 4.451, 1.888], [0.0, 0.0, 1.888], [3.777, 8.011, 1.888], [2.518, 3.561, 1.888], [1.259, 0.89, 1.888], [2.518, 7.121, 1.888], [1.259, 4.451, 1.888], [2.518, 0.0, 1.888], [1.259, 8.011, 1.888], [1.259, 5.341, 3.147], [0.0, 2.67, 3.147], [1.259, 8.902, 3.147], [0.0, 6.231, 3.147], [1.259, 1.78, 3.147], [0.0, 9.792, 3.147], [3.777, 5.341, 3.147], [2.518, 2.67, 3.147], [3.777, 8.902, 3.147], [2.518, 6.231, 3.147], [3.777, 1.78, 3.147], [2.518, 9.792, 3.147], [1.259, 8.011, 4.406], [1.259, 0.891, 4.406], [3.777, 4.451, 4.406], [1.259, 4.451, 4.406], [2.518, 7.121, 4.406], [3.777, 0.89, 4.406], [0.0, -0.001, 4.406], [3.776, 8.011, 4.406], [2.518, 3.562, 4.405], [-0.0, 7.121, 4.406], [2.517, -0.0, 4.406], [5.036, 3.561, 4.405], [3.777, 5.342, 5.663], [1.259, 5.341, 5.665], [1.259, 1.781, 5.665], [1.258, 8.901, 5.664], [3.776, 8.902, 5.664], [-0.0, 9.791, 5.665], [3.776, 1.782, 5.663], [2.518, 6.23, 5.664], [-0.0, 2.671, 5.663], [0.001, 6.23, 5.664], [2.517, 2.671, 5.663], [2.517, 9.791, 5.665], [1.259, 4.438, 6.922], [3.777, 4.439, 6.921], [3.776, 7.999, 6.922], [1.258, 7.999, 6.922], [1.258, 0.877, 6.922], [2.519, 3.573, 6.922], [2.517, 7.134, 6.921], [3.776, 0.878, 6.921], [-0.002, 0.012, 6.923], [5.036, 3.572, 6.922], [-0.0, 7.133, 6.922], [2.517, 0.013, 6.923], [1.256, 8.93, 8.12], [3.778, 5.369, 8.119], [3.774, 8.93, 8.12], [1.261, 5.368, 8.12], [1.26, 1.806, 8.121], [3.777, 1.806, 8.121], [2.519, 6.204, 8.12], [2.518, 2.641, 8.12], [-0.003, 9.765, 8.124], [5.037, 6.204, 8.122], [0.001, 2.641, 8.12], [2.515, 9.765, 8.122], [1.254, 8.419, 9.361], [3.773, 8.421, 9.361], [1.263, 1.297, 9.363], [1.262, 4.862, 9.362], [3.779, 4.865, 9.363], [3.781, 1.298, 9.364], [2.522, 6.711, 9.362], [2.516, 3.144, 9.364], [-0.006, 10.273, 9.367], [5.037, 6.709, 9.366], [2.511, 10.274, 9.364], [-0.001, 3.142, 9.365], [2.443, 9.974, 12.827], [4.968, 5.969, 12.826], [4.966, 3.298, 12.828], [2.473, 1.962, 12.827], [5.017, 8.639, 12.83], [2.461, 7.303, 12.828], [2.503, 4.634, 12.83], [5.002, 0.628, 12.829], [4.081, 4.634, 14.963], [1.553, 0.63, 14.961], [1.562, 8.637, 14.964], [4.066, 7.306, 14.957], [1.552, 3.299, 14.955], [4.069, 9.974, 14.956], [1.546, 5.966, 14.958], [4.067, 1.96, 14.961], [3.193, 8.638, 17.134], [0.667, 7.304, 17.133], [3.185, 0.628, 17.133], [0.675, 9.974, 17.134], [3.191, 3.299, 17.134], [0.672, 1.962, 17.134], [3.19, 5.968, 17.134], [0.674, 4.633, 17.134], [2.352, 9.974, 19.341], [4.871, 8.638, 19.342], [2.352, 1.962, 19.342], [4.864, 0.628, 19.341], [2.351, 4.633, 19.342], [4.867, 3.299, 19.341], [2.345, 7.304, 19.34], [4.869, 5.968, 19.342]]}}, {"contact_face": "(100)", "contact_strains_percent": [3.5, -2.4], "area_angstrom2": 44.8, "formula": "C130F20Ir42", "electron_barrier_eV": 2.0, "hole_barrier_eV": 3.29, "interface_energy_J_per_m2": -1.58, "k_mesh": [4, 4, 1], "largest_force_eV_per_angstrom": 0.149, "relaxation_settled": true, "thickest_mixed_layer_angstrom": 0.0, "contact_atoms": 42, "contact_atoms_over_3.6_angstrom_from_the_semiconductors": 42, "structure_from_the_learned_potential": {"lattice_angstrom": [[-5.035, 3.561, 0.0], [-2.518, -7.121, 0.0], [2.452, -0.305, 35.143]], "species": ["Ir", "Ir", "Ir", "Ir", "Ir", "Ir", "Ir", "Ir", "Ir", "Ir", "Ir", "Ir", "F", "F", "F", "F", "F", "F", "F", "F", "F", "F", "C", "C", "C", "C", "C", "C", "C", "C", "C", "C", "C", "C", "C", "C", "C", "C", "C", "C", "C", "C", "C", "C", "C", "C", "C", "C", "C", "C", "C", "C", "C", "C", "C", "C", "C", "C", "C", "C", "C", "C", "C", "C", "C", "C", "C", "C", "C", "C", "C", "C", "C", "C", "C", "C", "C", "C", "C", "C", "C", "C", "C", "C", "C", "C", "C", "C", "C", "C", "C", "C", "C", "C", "C", "C", "C", "C", "C", "C", "C", "C", "C", "C", "C", "C", "C", "C", "C", "C", "C", "C", "C", "C", "C", "C", "C", "C", "C", "C", "C", "C", "C", "C", "C", "C", "C", "C", "C", "C", "C", "C", "C", "C", "C", "C", "C", "C", "C", "C", "C", "C", "C", "C", "C", "C", "C", "C", "C", "C", "C", "C", "F", "F", "F", "F", "F", "F", "F", "F", "F", "F", "Ir", "Ir", "Ir", "Ir", "Ir", "Ir", "Ir", "Ir", "Ir", "Ir", "Ir", "Ir", "Ir", "Ir", "Ir", "Ir", "Ir", "Ir", "Ir", "Ir", "Ir", "Ir", "Ir", "Ir", "Ir", "Ir", "Ir", "Ir", "Ir", "Ir"], "cartesian_positions_angstrom": [[-3.735, 1.004, -14.35], [-5.001, 3.374, -14.349], [-4.993, -2.559, -14.347], [-6.261, -0.186, -14.347], [-3.738, -4.934, -14.344], [-2.48, -1.37, -14.345], [-5.63, -4.337, -12.538], [-4.367, -0.776, -12.54], [-6.883, -1.97, -12.537], [-5.621, 1.59, -12.538], [-3.107, -3.153, -12.531], [-1.849, 0.407, -12.53], [-2.522, -0.479, -9.37], [-1.26, -2.186, -9.374], [-5.014, -4.053, -9.376], [-5.034, 3.08, -9.373], [-6.292, -2.187, -9.372], [-5.034, -0.48, -9.377], [-3.764, -2.186, -9.363], [-2.521, -4.046, -9.368], [-3.775, 1.368, -9.374], [-3.765, -5.754, -9.363], [-2.515, 0.031, -8.121], [-1.256, -2.703, -8.123], [-2.515, -7.096, -8.12], [-6.294, -2.699, -8.124], [-1.252, 0.859, -8.117], [-5.031, 0.02, -8.122], [-5.032, -3.53, -8.124], [-2.518, -3.533, -8.119], [-3.773, -2.696, -8.119], [-3.776, 0.862, -8.121], [-3.772, 1.796, -6.921], [-5.031, 2.656, -6.919], [-2.516, -0.905, -6.925], [-3.775, -5.329, -6.92], [-6.294, -1.769, -6.924], [-3.771, -1.771, -6.922], [-2.516, -4.465, -6.921], [-5.03, -0.906, -6.918], [-1.255, -1.772, -6.922], [-5.031, -4.459, -6.919], [-1.258, 0.89, -5.659], [-2.514, -0.008, -5.661], [0.001, -0.005, -5.661], [-3.77, 0.894, -5.663], [-1.256, -2.67, -5.659], [-6.294, -2.672, -5.663], [-5.029, -0.003, -5.66], [-3.771, -2.671, -5.663], [-2.514, -3.567, -5.664], [-5.031, -3.56, -5.661], [-3.773, -5.341, -4.403], [-1.259, -1.785, -4.403], [-5.033, -4.453, -4.41], [-2.512, -0.888, -4.4], [-5.028, -0.89, -4.4], [-2.514, -4.449, -4.406], [-3.774, 1.776, -4.4], [-6.286, -1.779, -4.405], [-3.77, -1.781, -4.405], [-5.033, 2.665, -4.404], [-2.518, 0.0, -3.147], [-3.777, -2.67, -3.147], [-5.036, -3.561, -3.147], [-3.777, 0.89, -3.147], [0.0, 0.0, -3.147], [-1.259, -2.67, -3.147], [-2.518, -3.561, -3.147], [-1.259, 0.89, -3.147], [-5.036, 0.0, -3.147], [-6.294, -2.67, -3.147], [-3.777, -5.341, -1.888], [-2.518, -0.89, -1.888], [-3.777, -1.78, -1.888], [-5.036, -4.451, -1.888], [-6.294, -1.78, -1.888], [-5.036, 2.67, -1.888], [-1.259, -1.78, -1.888], [-2.518, -4.451, -1.888], [-3.777, 1.78, -1.888], [-5.036, -0.89, -1.888], [-2.518, -3.561, -0.629], [-1.259, 0.89, -0.629], [-2.518, 0.0, -0.629], [-3.777, -2.67, -0.629], [-5.036, 0.0, -0.629], [-6.294, -2.67, -0.629], [0.0, 0.0, -0.629], [-1.259, -2.67, -0.629], [-5.036, -3.561, -0.629], [-3.777, 0.89, -0.629], [-1.259, -1.78, 0.629], [-2.518, -4.451, 0.629], [-3.777, -5.341, 0.629], [-2.518, -0.89, 0.629], [-3.777, 1.78, 0.629], [-5.036, -0.89, 0.629], [-6.294, -1.78, 0.629], [-5.036, 2.67, 0.629], [-3.777, -1.78, 0.629], [-5.036, -4.451, 0.629], [0.0, 0.0, 1.888], [-1.259, -2.67, 1.888], [-2.518, -3.561, 1.888], [-1.259, 0.89, 1.888], [-5.036, -3.561, 1.888], [-3.777, 0.89, 1.888], [-5.036, 0.0, 1.888], [-6.294, -2.67, 1.888], [-2.518, 0.0, 1.888], [-3.777, -2.67, 1.888], [-6.294, -1.78, 3.147], [-5.036, 2.67, 3.147], [-1.259, -1.78, 3.147], [-2.518, -4.451, 3.147], [-3.777, -1.78, 3.147], [-5.036, -4.451, 3.147], [-3.777, 1.78, 3.147], [-5.036, -0.89, 3.147], [-3.777, -5.341, 3.147], [-2.518, -0.89, 3.147], [-3.776, -2.671, 4.405], [-2.52, 0.002, 4.402], [-1.259, -2.669, 4.403], [-6.292, -2.671, 4.408], [-5.034, 0.004, 4.406], [-7.552, -3.56, 4.401], [-2.517, -3.563, 4.402], [-3.778, -6.232, 4.404], [-3.776, 0.893, 4.403], [-5.036, -3.559, 4.404], [-1.254, -1.766, 5.661], [-5.03, -0.899, 5.662], [-2.513, -0.902, 5.662], [-3.767, 1.793, 5.66], [-5.027, 2.655, 5.659], [-5.032, -4.463, 5.658], [-3.772, -1.764, 5.662], [-3.775, -5.326, 5.661], [-2.51, -4.466, 5.66], [-6.288, -1.767, 5.667], [-3.774, 0.859, 6.851], [-5.037, 0.028, 6.859], [-1.265, -2.702, 6.852], [-2.514, 0.031, 6.858], [-5.034, -3.536, 6.858], [-2.516, -7.096, 6.856], [-1.257, 0.863, 6.855], [-3.774, -2.702, 6.857], [-6.292, -2.705, 6.857], [-2.519, -3.543, 6.858], [-1.265, -2.188, 8.102], [-2.519, -0.475, 8.109], [-3.769, 1.375, 8.102], [-5.026, -4.045, 8.113], [-5.03, -0.482, 8.116], [-6.281, -2.204, 8.105], [-5.034, 3.07, 8.106], [-3.773, -5.752, 8.108], [-2.506, -4.051, 8.11], [-3.774, -2.188, 8.107], [-5.687, 0.1, 11.248], [-6.942, -3.459, 11.248], [-4.422, -2.276, 11.25], [-3.158, 1.286, 11.25], [-1.905, -1.084, 11.258], [-3.166, -4.646, 11.258], [-5.056, 1.884, 13.062], [-3.803, -0.492, 13.063], [-6.313, -1.679, 13.064], [-2.537, -2.865, 13.067], [-5.062, -4.052, 13.066], [-1.281, 0.698, 13.068], [-6.948, -3.458, 15.0], [-3.171, 1.289, 14.998], [-1.912, -1.084, 14.998], [-5.689, 0.103, 14.999], [-4.429, -2.271, 14.998], [-3.171, -4.644, 14.999], [-5.06, 1.883, 16.93], [-3.8, -0.49, 16.93], [-2.542, -2.864, 16.931], [-6.319, -1.677, 16.93], [-5.059, -4.051, 16.93], [-1.284, 0.697, 16.93], [-5.692, 0.104, 18.86], [-4.432, -2.27, 18.861], [-3.174, -4.643, 18.86], [-6.95, -3.456, 18.859], [-3.174, 1.29, 18.861], [-1.916, -1.082, 18.861]]}, "structure_relaxed_in_r2scan": {"lattice_angstrom": [[-5.035, 3.561, 0.0], [-2.518, -7.121, 0.0], [2.454, -0.302, 35.543]], "species": ["Ir", "Ir", "Ir", "Ir", "Ir", "Ir", "Ir", "Ir", "Ir", "Ir", "Ir", "Ir", "F", "F", "F", "F", "F", "F", "F", "F", "F", "F", "C", "C", "C", "C", "C", "C", "C", "C", "C", "C", "C", "C", "C", "C", "C", "C", "C", "C", "C", "C", "C", "C", "C", "C", "C", "C", "C", "C", "C", "C", "C", "C", "C", "C", "C", "C", "C", "C", "C", "C", "C", "C", "C", "C", "C", "C", "C", "C", "C", "C", "C", "C", "C", "C", "C", "C", "C", "C", "C", "C", "C", "C", "C", "C", "C", "C", "C", "C", "C", "C", "C", "C", "C", "C", "C", "C", "C", "C", "C", "C", "C", "C", "C", "C", "C", "C", "C", "C", "C", "C", "C", "C", "C", "C", "C", "C", "C", "C", "C", "C", "C", "C", "C", "C", "C", "C", "C", "C", "C", "C", "C", "C", "C", "C", "C", "C", "C", "C", "C", "C", "C", "C", "C", "C", "C", "C", "C", "C", "C", "C", "F", "F", "F", "F", "F", "F", "F", "F", "F", "F", "Ir", "Ir", "Ir", "Ir", "Ir", "Ir", "Ir", "Ir", "Ir", "Ir", "Ir", "Ir", "Ir", "Ir", "Ir", "Ir", "Ir", "Ir", "Ir", "Ir", "Ir", "Ir", "Ir", "Ir", "Ir", "Ir", "Ir", "Ir", "Ir", "Ir"], "cartesian_positions_angstrom": [[-3.735, 1.0, -14.598], [-4.996, 3.375, -14.598], [-4.993, -2.56, -14.598], [-6.255, -0.186, -14.597], [-3.735, -4.934, -14.598], [-2.477, -1.373, -14.597], [-5.626, -4.342, -12.795], [-4.366, -0.78, -12.795], [-6.882, -1.966, -12.795], [-5.622, 1.596, -12.795], [-3.107, -3.153, -12.794], [-1.847, 0.407, -12.793], [-2.512, -0.482, -9.364], [-1.261, -2.19, -9.363], [-5.028, -4.038, -9.363], [-5.034, 3.084, -9.362], [-6.285, -2.189, -9.363], [-5.037, -0.484, -9.362], [-3.777, -2.194, -9.366], [-2.517, -4.036, -9.365], [-3.78, 1.366, -9.362], [-3.777, -5.751, -9.365], [-2.516, 0.027, -8.121], [-1.257, -2.698, -8.12], [-2.516, -7.093, -8.119], [-6.292, -2.698, -8.121], [-1.258, 0.863, -8.122], [-5.034, 0.025, -8.119], [-5.033, -3.533, -8.12], [-2.517, -3.532, -8.121], [-3.775, -2.696, -8.121], [-3.776, 0.862, -8.119], [-3.776, 1.793, -6.92], [-5.034, 2.658, -6.921], [-2.517, -0.903, -6.923], [-3.774, -5.328, -6.923], [-6.294, -1.768, -6.922], [-3.775, -1.768, -6.92], [-2.516, -4.462, -6.921], [-5.034, -0.905, -6.92], [-1.257, -1.767, -6.922], [-5.034, -4.464, -6.922], [-1.258, 0.89, -5.665], [-2.516, -0.0, -5.664], [0.001, 0.001, -5.663], [-3.777, 0.887, -5.663], [-1.259, -2.669, -5.663], [-6.293, -2.671, -5.664], [-5.037, 0.0, -5.664], [-3.776, -2.671, -5.662], [-2.517, -3.56, -5.663], [-5.035, -3.56, -5.664], [-3.776, -5.342, -4.406], [-1.258, -1.78, -4.405], [-5.035, -4.451, -4.406], [-2.517, -0.889, -4.406], [-5.035, -0.89, -4.406], [-2.517, -4.451, -4.406], [-3.776, 1.779, -4.406], [-6.293, -1.781, -4.406], [-3.776, -1.78, -4.404], [-5.034, 2.671, -4.406], [-2.518, 0.0, -3.147], [-3.777, -2.67, -3.147], [-5.036, -3.561, -3.147], [-3.777, 0.89, -3.147], [0.0, 0.0, -3.147], [-1.259, -2.67, -3.147], [-2.518, -3.561, -3.147], [-1.259, 0.89, -3.147], [-5.036, 0.0, -3.147], [-6.294, -2.67, -3.147], [-3.777, -5.341, -1.888], [-2.518, -0.89, -1.888], [-3.777, -1.78, -1.888], [-5.036, -4.451, -1.888], [-6.294, -1.78, -1.888], [-5.036, 2.67, -1.888], [-1.259, -1.78, -1.888], [-2.518, -4.451, -1.888], [-3.777, 1.78, -1.888], [-5.036, -0.89, -1.888], [-2.518, -3.561, -0.629], [-1.259, 0.89, -0.629], [-2.518, 0.0, -0.629], [-3.777, -2.67, -0.629], [-5.036, 0.0, -0.629], [-6.294, -2.67, -0.629], [0.0, 0.0, -0.629], [-1.259, -2.67, -0.629], [-5.036, -3.561, -0.629], [-3.777, 0.89, -0.629], [-1.259, -1.78, 0.629], [-2.518, -4.451, 0.629], [-3.777, -5.341, 0.629], [-2.518, -0.89, 0.629], [-3.777, 1.78, 0.629], [-5.036, -0.89, 0.629], [-6.294, -1.78, 0.629], [-5.036, 2.67, 0.629], [-3.777, -1.78, 0.629], [-5.036, -4.451, 0.629], [0.0, 0.0, 1.888], [-1.259, -2.67, 1.888], [-2.518, -3.561, 1.888], [-1.259, 0.89, 1.888], [-5.036, -3.561, 1.888], [-3.777, 0.89, 1.888], [-5.036, 0.0, 1.888], [-6.294, -2.67, 1.888], [-2.518, 0.0, 1.888], [-3.777, -2.67, 1.888], [-6.294, -1.78, 3.147], [-5.036, 2.67, 3.147], [-1.259, -1.78, 3.147], [-2.518, -4.451, 3.147], [-3.777, -1.78, 3.147], [-5.036, -4.451, 3.147], [-3.777, 1.78, 3.147], [-5.036, -0.89, 3.147], [-3.777, -5.341, 3.147], [-2.518, -0.89, 3.147], [-3.776, -2.67, 4.405], [-2.517, 0.001, 4.404], [-1.257, -2.672, 4.404], [-6.293, -2.67, 4.406], [-5.034, -0.001, 4.406], [-7.551, -3.56, 4.405], [-2.517, -3.56, 4.405], [-3.776, -6.232, 4.404], [-3.777, 0.889, 4.404], [-5.035, -3.56, 4.405], [-1.258, -1.768, 5.662], [-5.033, -0.903, 5.665], [-2.515, -0.902, 5.662], [-3.774, 1.792, 5.662], [-5.033, 2.656, 5.663], [-5.034, -4.464, 5.662], [-3.774, -1.767, 5.663], [-3.774, -5.327, 5.662], [-2.515, -4.463, 5.662], [-6.292, -1.767, 5.664], [-3.777, 0.863, 6.861], [-5.035, 0.027, 6.862], [-1.258, -2.697, 6.861], [-2.518, 0.029, 6.86], [-5.034, -3.534, 6.86], [-2.517, -7.092, 6.859], [-1.259, 0.864, 6.86], [-3.776, -2.697, 6.862], [-6.293, -2.698, 6.861], [-2.516, -3.532, 6.86], [-1.26, -2.194, 8.105], [-2.517, -0.477, 8.104], [-3.779, 1.365, 8.107], [-5.028, -4.038, 8.103], [-5.034, -0.481, 8.105], [-6.295, -2.191, 8.104], [-5.037, 3.082, 8.102], [-3.779, -5.751, 8.103], [-2.512, -4.039, 8.103], [-3.778, -2.189, 8.105], [-5.689, 0.105, 11.458], [-6.947, -3.455, 11.458], [-4.427, -2.269, 11.458], [-3.168, 1.293, 11.458], [-1.911, -1.082, 11.46], [-3.17, -4.643, 11.46], [-5.057, 1.885, 13.261], [-3.801, -0.488, 13.261], [-6.315, -1.675, 13.261], [-2.539, -2.862, 13.262], [-5.06, -4.049, 13.262], [-1.281, 0.698, 13.262], [-6.946, -3.456, 15.195], [-3.17, 1.292, 15.196], [-1.911, -1.082, 15.195], [-5.688, 0.105, 15.195], [-4.428, -2.269, 15.196], [-3.17, -4.642, 15.195], [-5.058, 1.885, 17.103], [-3.799, -0.488, 17.103], [-2.541, -2.862, 17.103], [-6.317, -1.675, 17.103], [-5.058, -4.049, 17.103], [-1.282, 0.698, 17.103], [-5.687, 0.105, 19.009], [-4.428, -2.269, 19.01], [-3.17, -4.642, 19.009], [-6.946, -3.456, 19.009], [-3.17, 1.292, 19.01], [-1.911, -1.082, 19.009]]}}], "notes_on_the_results": {"notes": ["the relaxation of cell 1 stopped before it had settled, so those values aren't a fully relaxed interface's"]}, "run_times": ["structure search with the learned potential PET-MAD, 4 runs (158 to 252 atoms): 816 to 1,436 s each on 16 vCPUs (AMD EPYC, Intel Xeon).", "r²SCAN relaxation in our DFT code, 2 runs (192 to 252 atoms): 271 to 1,358 s each on 16 vCPUs (Intel Xeon).", "r²SCAN single point in our DFT code, 2 runs (192 to 252 atoms): 753 to 2,634 s each on 16 vCPUs (Intel Xeon)."]}